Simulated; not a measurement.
{"formula": "Rb3Be2PaO6", "space_group": "P-3m1", "property": "band gap", "method": {"name": "HSE06, without phonons or spin–orbit coupling, but for the values that name the coupling", "program": "dft", "known_error": "In our three tests on gaps that end in an empty f level, HSE06 without spin–orbit coupling lay 0 to 1.1 eV above the measured optical gap."}, "notes": ["The change that spin–orbit coupling makes to the gap is from HSE06 made self-consistent with it.", "The remaining notes are on the crystal's structure and ground state.", "Few compounds of Pa have been made, so a missing competing phase is likelier than usual."], "structure": {"cell": {"a": 5.747, "c": 7.21}, "sites": [["Rb", "1a", 0, 0, 0], ["Rb", "2d", "1/3", "2/3", 0.2497], ["Be", "2d", "1/3", "2/3", 0.6824], ["Pa", "1b", 0, 0, 0.5], ["O", "6i", 0.1773, 0.8227, 0.6809]], "relaxed_in": "r²SCAN", "starting_structure": "a calculated one from the Alexandria database"}, "values": {"band_gap_eV": 4.25, "gap_type": "direct", "valence_top_at": "Γ", "conduction_bottom_at": "Γ", "least_direct_gap_eV": 4.25, "band_gap_with_spin_orbit_eV": 4.26, "least_direct_gap_with_spin_orbit_eV": 4.26}, "ground_state": {"method": "r²SCAN", "program": "dft", "energy_above_hull_meV_per_atom": 36, "band_gap_eV": 3.31, "band_gap_with_spin_orbit_eV": 3.32, "magnetic_order": "none"}, "run_times": {"this_property": ["HSE06 single point with band energies (12 atoms, 36 k-points, bands at 3 k-points): 38 s on 16 vCPUs (Intel Xeon).", "HSE06 single point (12 atoms, 18 k-points): 17 s on 16 vCPUs (Intel Xeon).", "HSE06+SOC single point (12 atoms, 18 k-points): 65 s on 16 vCPUs (Intel Xeon).", "Together these used 32 vCPU-minutes."]}}